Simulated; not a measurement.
{"material": "A free film of tetragonal (P4₂/nmc) HfO2 with (101) faces, 6 layers of cations thick, at its crystal's own lattice, with 2 × (H2O taken up) on each face of the cell, doped with 1 × (2 Al for Hf and 1 O vacancy) in the cell", "series": ["A free film of tetragonal (P4₂/nmc) HfO2 with (101) faces, 6 layers of cations thick, at its crystal's own lattice, with both faces ended alike, doped with 1 × (2 Al for Hf and 1 O vacancy) in the cell. What changes is the ending.", "A free film of HfO2, 6 layers of cations thick, with 4 in each, at its crystal's own lattice, with 2 × (H2O taken up) on each face of the cell, doped with 1 × (2 Al for Hf and 1 O vacancy) in the cell. What changes is the phase and its face.", "A free film of tetragonal (P4₂/nmc) HfO2 with (101) faces, 6 layers of cations thick, at its crystal's own lattice, with 2 × (H2O taken up) on each face of the cell, doped with 1 × (a dopant's neutral group) in the cell. What changes is the dopant.", "A free film of a compound in the phase tetragonal (P4₂/nmc) with (101) faces, 6 layers of cations thick, at its crystal's own lattice, with 2 × (H2O taken up) on each face of the cell, doped with 1 × (2 Al for the host's cation and 1 O vacancy) in the cell. What changes is the compound."], "method": "Plane-wave PAW DFT in VASP 6.6.1, with static nuclei and a 600 eV cutoff, on a neutral periodic film of Hf22Al2O51H8 with 14 Å of vacuum and a dipole correction. It was cut from the crystal's r²SCAN+rVV10 structure (indexed on a cell of 3.565, 3.565 and 5.157 Å at 90.0°, 90.0° and 90.0°), with a face of 7.131 × 7.212 Å at 60.4°. Energies are on a 1×2 k-mesh that is shifted off Γ. Levels are on a 2×2 one with Γ, which can miss a band's edge, and so are HSE06's energies, as differences from r²SCAN+rVV10's. One-shot HSE06 is HSE06's energy and levels on r²SCAN+rVV10's orbitals, without self-consistency. There is no vibrational energy, substrate or electrode. The cell has 24 cation sites, 4 in each layer, so the dopants aren't dilute. At each depth the learned potential PET-MAD, with an electrostatic term of ours, searched their sites and surroundings, from the undoped film's r²SCAN+rVV10 structure. The dopants stay in the named layers of cations, or for an anion beside them, and anything that only balances their charge may lie about a layer further. The middle is only 2 layers under a face's, so it isn't the bulk. It is both central layers, which dopants may share, so the sign of the vacuum's step there can depend on which the search took. The faces' water and hydroxyls start as in the undoped film. Their protons may move, and their O may be replaced or taken, but they weren't otherwise searched again. A vacancy is the undoped film's site that ends empty, so one at an adsorbed water's or hydroxyl's place means that this has filled the vacancy in the lattice. r²SCAN+rVV10 relaxed the lowest few, with every atom free and steps from PET-MAD, and the other functionals' values are single points on the lowest that keeps the phase, or failing that the lowest. For the solution energy the undoped film takes up 2 cations of corundum and gives off 2 cations of monoclinic HfO2. By our own mark, a doped film keeps its phase if the bonds of the half of its cations that lie furthest from the dopants are, as vectors, within 0.16 Å of the undoped film's on average.", "known_errors": ["r²SCAN+rVV10's segregation energies, against 4 estimated from annealed surfaces (Y in ZrO2 and Al2O3, Ca in MgO and Mg in Al2O3): 143% off on average (our mark is 50%), and 3 are too large in size; 4 of 4 have the right sign. This missed our marks. Their trends across dopants, and the solution energies, are unchecked.", "The crystals' ionisation energies in HSE06, one-shot or self-consistent, against 9 from photoemission on oxides and GaN: 7% off on average (our mark is 10%), and 3 are too large in size; the changes between them are 71% off (mark 50%), and 24 of 27 go the right way. This missed our marks.", "A search with twice the effort, from another seed, found a lower form, by over 0.05 eV a cell, in 3 of 35 of the dopants' depths that keep their phase. The largest gain was 1.05 eV a cell, or 70% of their mean solution energy.", "With hydrogen on the faces, the levels depend on which of several nearly tied arrangements is lowest. In 33 of our first 94 watered films with several forms, those within 0.1 eV of each other differed by over 0.5 eV in the vacuum's step, and by up to 1.9 eV, or 30% of an ionisation energy.", "In PBEsol, Quantum ESPRESSO's energies for each area differ from VASP's by 1.1% on average, in 82 of our bare films.", "On average over the 348 of our bare HfO2 films that had both, one-shot HSE06 differs from self-consistent HSE06 by 0.3% in the energy for each area, +0.05 eV (+0.6%) in the ionisation energy and +0.13 eV (+2.5%) in the gap.", "Another code, our DFT code, with its own PAW files, puts the polar, antipolar and tetragonal crystals' r²SCAN+rVV10 energies over the monoclinic's within 2.1 meV per cation of VASP's, and within 3.5%.", "A dopant's own empty level may be further off. One-shot gaps are wider than self-consistent ones by 10% in TiO2, 32% in CeO2, and within 5% of them in our other compounds that had both.", "A doped film often has several nearly tied forms, and which is lowest can change the vacuum's step by 1 eV, or as much as its whole size."], "doubts": ["Some of these results are doubtful; see the notes after them."], "thickness_at_the_crystal's_density_nm": 1.76, "segregation_energy_eV_per_Al": {"about": "The film's energy with the dopants there, over that with them in its middle.", "in the top layer": {"r²SCAN+rVV10": -0.428, "r²SCAN": -0.517, "PBEsol": -0.288, "LDA": -0.066, "one-shot HSE06": -0.561, "methods_agree_on_the_sign": "yes"}, "in the second layer": {"r²SCAN+rVV10": -0.089, "r²SCAN": -0.096, "PBEsol": -0.062, "LDA": -0.004, "one-shot HSE06": -0.065, "methods_agree_on_the_sign": "too close to tell"}}, "about_the_edges": "Against the vacuum beside each face. The film's own edges are its last filled and first empty levels, wherever in the film they lie.", "the_undoped_film's_own_edges_eV": {"r²SCAN+rVV10": {"top": {"ionisation_energy": 6.85, "electron_affinity": 2.13}, "bottom": {"ionisation_energy": 6.93, "electron_affinity": 2.21}, "gap": 4.72}, "one-shot HSE06": {"top": {"ionisation_energy": 7.64, "electron_affinity": 1.65}, "bottom": {"ionisation_energy": 7.72, "electron_affinity": 1.73}, "gap": 5.99}}, "about_the_sites": "Coordinations are Hoppe's effective ones, with their weighted bond lengths, and charges are Bader's. A vacancy's place is the undoped film's O site that is left over when the others are paired with the doped film's anions. Those often move so that two or more sites share the vacancy, and another of them, a few Å away, could then as well have been given.", "with_the_dopants": {"in the top layer": {"search": "PET-MAD relaxed 1383 starts, of which 320 left the phase, and r²SCAN+rVV10 relaxed 7. Of PET-MAD's starts, 9 came from the forms that like dopants or hosts take. The others ended -0.25 (out of the phase), -0.25 (out of the phase), -0.06 (out of the phase), -0.06 (out of the phase), -0.02 (out of the phase) and +0.01 (out of the phase) eV from this one.", "r²SCAN+rVV10_change_in_the_bonds_far_from_them_A": 0.15, "that_change_in_each_layer_from_the_top_A": [0.84, 0.51, 0.32, 0.23, 0.13, 0.06], "solution_energy_eV_per_Al": {"r²SCAN+rVV10": 0.205, "r²SCAN": 0.068, "PBEsol": 0.269, "LDA": 0.541, "one-shot HSE06": 0.005, "methods_agree_on_the_sign": "too close to tell"}, "change_from_the_undoped_film_in_the_top's_vacuum_over_the_bottom's_eV": {"r²SCAN+rVV10": -1.49, "r²SCAN": -1.49, "PBEsol": -1.36, "LDA": -1.37}, "the_film's_own_edges_eV": {"r²SCAN+rVV10": {"top": {"ionisation_energy": 5.35, "electron_affinity": 1.08}, "bottom": {"ionisation_energy": 6.92, "electron_affinity": 2.65}, "gap": 4.27}, "one-shot HSE06": {"top": {"ionisation_energy": 6.15, "electron_affinity": 0.84}, "bottom": {"ionisation_energy": 7.72, "electron_affinity": 2.41}, "gap": 5.31}}, "r²SCAN+rVV10_sites": [{"what": "Al", "depth_under_the_top_layer_A": 0.41, "coordination": 4.9, "bond_A": 1.861, "bader_charge_e": 2.49}, {"what": "Al", "depth_under_the_top_layer_A": -0.11, "distances_to_those_before_A": [2.78], "coordination": 4.9, "bond_A": 1.859, "bader_charge_e": 2.51}, {"what": "O vacancy", "depth_under_the_top_layer_A": -1.84, "distances_to_those_before_A": [2.38, 3.3]}]}, "in the second layer": {"search": "PET-MAD relaxed 1309 starts, of which 266 left the phase, and r²SCAN+rVV10 relaxed 9. Of PET-MAD's starts, 9 came from the forms that like dopants or hosts take. The others ended +0.00 (out of the phase), +0.02 (out of the phase), +0.03 (out of the phase), +0.25 (out of the phase), +0.28 (out of the phase), +0.29 (out of the phase), +0.29 (out of the phase) and +0.38 (out of the phase) eV from this one.", "r²SCAN+rVV10_change_in_the_bonds_far_from_them_A": 0.22, "that_change_in_each_layer_from_the_top_A": [0.89, 0.73, 0.47, 0.36, 0.19, 0.08], "solution_energy_eV_per_Al": {"r²SCAN+rVV10": 0.544, "r²SCAN": 0.489, "PBEsol": 0.495, "LDA": 0.604, "one-shot HSE06": 0.502, "methods_agree_on_the_sign": "yes"}, "change_from_the_undoped_film_in_the_top's_vacuum_over_the_bottom's_eV": {"r²SCAN+rVV10": -2.58, "r²SCAN": -2.58, "PBEsol": -2.33, "LDA": -2.31}, "the_film's_own_edges_eV": {"r²SCAN+rVV10": {"top": {"ionisation_energy": 4.27, "electron_affinity": 1.56}, "bottom": {"ionisation_energy": 6.92, "electron_affinity": 4.22}, "gap": 2.71}, "one-shot HSE06": {"top": {"ionisation_energy": 5.07, "electron_affinity": 1.1}, "bottom": {"ionisation_energy": 7.72, "electron_affinity": 3.75}, "gap": 3.97}}, "r²SCAN+rVV10_sites": [{"what": "Al", "depth_under_the_top_layer_A": 2.84, "coordination": 4.5, "bond_A": 1.857, "bader_charge_e": 2.51}, {"what": "Al", "depth_under_the_top_layer_A": 2.85, "distances_to_those_before_A": [3.08], "coordination": 4.9, "bond_A": 1.881, "bader_charge_e": 2.52}, {"what": "O vacancy", "depth_under_the_top_layer_A": 1.66, "distances_to_those_before_A": [2.84, 2.44]}]}, "in the middle": {"search": "PET-MAD relaxed 1057 starts, of which 308 left the phase, and r²SCAN+rVV10 relaxed 3. Of PET-MAD's starts, 12 came from the forms that like dopants or hosts take. The others ended +0.18 and +0.18 eV from this one.", "r²SCAN+rVV10_change_in_the_bonds_far_from_them_A": 0.13, "that_change_in_each_layer_from_the_top_A": [0.05, 0.14, 0.3, 0.56, 0.36, 0.14], "solution_energy_eV_per_Al": {"r²SCAN+rVV10": 0.633, "r²SCAN": 0.585, "PBEsol": 0.557, "LDA": 0.607, "one-shot HSE06": 0.567, "methods_agree_on_the_sign": "yes"}, "change_from_the_undoped_film_in_the_top's_vacuum_over_the_bottom's_eV": {"r²SCAN+rVV10": 0.97, "r²SCAN": 0.97, "PBEsol": 0.88, "LDA": 0.87}, "the_film's_own_edges_eV": {"r²SCAN+rVV10": {"top": {"ionisation_energy": 6.94, "electron_affinity": 3.12}, "bottom": {"ionisation_energy": 6.04, "electron_affinity": 2.23}, "gap": 3.81}, "one-shot HSE06": {"top": {"ionisation_energy": 7.72, "electron_affinity": 2.64}, "bottom": {"ionisation_energy": 6.83, "electron_affinity": 1.74}, "gap": 5.08}}, "r²SCAN+rVV10_sites": [{"what": "Al", "depth_under_the_top_layer_A": 8.71, "coordination": 4.0, "bond_A": 1.81, "bader_charge_e": 2.5}, {"what": "Al", "depth_under_the_top_layer_A": 5.73, "distances_to_those_before_A": [5.1], "coordination": 4.1, "bond_A": 1.808, "bader_charge_e": 2.5}, {"what": "O vacancy", "depth_under_the_top_layer_A": 9.45, "distances_to_those_before_A": [4.05, 5.44]}]}}, "r²SCAN+rVV10_structure_with_the_dopants_in_the_top_layer": {"cell_A": [[7.131, 0.0, 0.0], [3.565, 6.269, 0.0], [0.0, 0.0, 34.7]], "fractional_positions": {"H": "0.5146 0.1576 0.7987; 0.0790 0.3664 0.7691; 0.6136 0.8423 0.7581; 0.6521 0.4159 0.7296; 0.0042 0.5021 0.2366; 0.9721 0.9925 0.2316; 0.6687 0.0538 0.2106; 0.1259 0.2213 0.2013", "O": "0.5471 0.0842 0.7745; 0.1358 0.4376 0.7537; 0.6475 0.7442 0.7359; 0.4983 0.4712 0.7342; 0.1105 0.8128 0.7184; 0.2691 0.0406 0.7121; 0.8706 0.3792 0.6961; 0.7315 0.0645 0.6953; 0.2390 0.4282 0.6813; 0.4647 0.6868 0.6639; 0.8630 0.6930 0.6535; 0.0044 0.0668 0.6472; 0.4556 0.0774 0.6338; 0.6035 0.3201 0.6198; 0.1533 0.7213 0.6048; 0.0525 0.3375 0.6047; 0.6109 0.6935 0.5959; 0.7905 0.9818 0.5713; 0.2564 0.9567 0.5629; 0.3166 0.3691 0.5607; 0.7925 0.3809 0.5443; 0.9291 0.6286 0.5258; 0.4067 0.6021 0.5191; 0.4948 0.0263 0.5158; 0.9791 0.0172 0.5091; 0.1419 0.2939 0.4819; 0.6095 0.2495 0.4768; 0.6243 0.6926 0.4727; 0.1353 0.6906 0.4579; 0.7546 0.9034 0.4337; 0.2537 0.9616 0.4330; 0.8247 0.3435 0.4311; 0.3701 0.3240 0.4206; 0.4958 0.6122 0.3948; 0.9608 0.5513 0.3932; 0.9482 0.0203 0.3860; 0.4868 0.0004 0.3705; 0.1043 0.2125 0.3483; 0.1648 0.6603 0.3480; 0.5906 0.2919 0.3438; 0.7364 0.6281 0.3343; 0.3099 0.8523 0.3094; 0.8501 0.9282 0.3089; 0.2768 0.3502 0.2980; 0.8450 0.3119 0.2837; 0.5128 0.9764 0.2666; 0.4570 0.5332 0.2634; 0.9222 0.6347 0.2537; 0.1138 0.9191 0.2458; 0.1528 0.2763 0.2246; 0.7232 0.1344 0.2239", "Hf": "0.4348 0.2067 0.7215; 0.9509 0.6465 0.7098; 0.7759 0.4564 0.6385; 0.7790 0.9811 0.6293; 0.2782 0.4117 0.6237; 0.3122 0.9065 0.6215; 0.1051 0.7588 0.5448; 0.1133 0.2622 0.5396; 0.6038 0.7201 0.5373; 0.6170 0.2375 0.5348; 0.4466 0.0640 0.4562; 0.9330 0.5638 0.4513; 0.9438 0.0326 0.4502; 0.4570 0.5451 0.4500; 0.7938 0.3708 0.3700; 0.2689 0.8851 0.3678; 0.8098 0.8465 0.3633; 0.2946 0.3427 0.3630; 0.1476 0.6854 0.2857; 0.6427 0.6598 0.2797; 0.6148 0.2038 0.2789; 0.1722 0.1392 0.2771", "Al": "0.3979 0.7416 0.7143; 0.9925 0.0890 0.6995"}}, "notes_on_the_results": {"doubts": ["The film with the dopants in the top layer is only metastable. Another, in which the bonds far from them change by 0.22 Å, lies 0.25 eV a cell lower in r²SCAN+rVV10. No barrier towards the lower film was calculated, so this one may only rest on a shoulder on the way there.", "PET-MAD hasn't shown that the film with the dopants in the top layer returns to its phase with the host's own atoms put back, so its values may include a lasting rearrangement of the host.", "No film that was relaxed with the dopants in the second layer keeps its phase: the bonds far from them change by 0.22 Å. So the values there, and the segregation energies that count from them, include that rearrangement of the film, and depend on the search.", "The undoped film may have such a lower form too, whether or not its own record has found one, so this doesn't show that the dopants cause it."]}, "run_times": ["a crystal's r²SCAN+rVV10 relaxation in VASP, with steps from PET-MAD, 7 runs (10 to 12 atoms): 264 to 519 s each on 8 vCPUs (AMD EPYC).", "a search of the faces with the learned potential PET-MAD, 4 runs (72 to 84 atoms): 217 to 603 s each on 16 vCPUs (AMD EPYC).", "a film's r²SCAN+rVV10 relaxation in VASP, with steps from PET-MAD, 29 runs (72 to 84 atoms): 520 to 2,370 s each on 16 vCPUs (AMD EPYC, Intel Xeon).", "a crystal's r²SCAN+rVV10 relaxation in VASP, with steps from PET-MAD, 3 runs (12 to 24 atoms): 415 to 482 s each on 16 vCPUs (AMD EPYC).", "a search of the dopants' sites with the learned potential PET-MAD, 16 runs (83 atoms): 657 to 1,394 s each on 32 vCPUs (AMD EPYC, Intel Xeon).", "a search of the dopants' sites with the learned potential PET-MAD, 8 runs (83 atoms): 78 to 231 s each on 8 vCPUs (AMD EPYC, Intel Xeon).", "a film's single points in VASP, in r²SCAN+rVV10, r²SCAN, PBEsol and the LDA, with Bader's charges by critic2, 4 runs (83 to 84 atoms): 1,332 to 2,300 s each on 16 vCPUs (AMD EPYC, Intel Xeon).", "a film's one-shot HSE06 single point in VASP, after one in r²SCAN+rVV10, 4 runs (83 to 84 atoms): 990 to 1,502 s each on 32 vCPUs (AMD EPYC).", "a crystal's single points in VASP, in r²SCAN+rVV10, r²SCAN, PBEsol and the LDA, with Bader's charges by critic2, 2 runs (10 to 12 atoms): 244 to 283 s each on 8 vCPUs (AMD EPYC).", "a crystal's one-shot HSE06 single point in VASP, after one in r²SCAN+rVV10, 3 runs (10 to 12 atoms): 135 to 234 s each on 8 vCPUs (AMD EPYC).", "a crystal's single points in VASP, in r²SCAN+rVV10, r²SCAN, PBEsol and the LDA, with Bader's charges by critic2 (12 atoms): 176 s on 16 vCPUs (AMD EPYC)."]}